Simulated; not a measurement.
{"series": "Ions by the loss of Cl from RuOₙCl, in the gas", "what_changes": "the number of O ligands, n", "about": "These values are gathered from the members' own records, and the series may have further members that aren't given here. A pair of members is compared in the methods that have both. The methods disagree on it if two put it in opposite orders, each by more than any stated margin, and it's otherwise too close to tell if one is within that margin. Signs are counted likewise. A percentage is null where the mean size is within the margin. Agreement between methods doesn't show that they're right.", "quantities": [{"quantity": "the threshold at 0 K of dissociative attachment, with the electron on what is lost, in eV", "methods_and_checks": ["A threshold is the least energy that an electron has to bring for the parts at rest, with no barrier or resonance calculated, and a negative one means that the step gives out energy. Single points in PySCF, in a triple-zeta basis with diffuse functions (quadruple zeta for CCSD(T)), on ωB97X-D3(BJ) structures, with a shared spin–orbit shift and, unless the value is vertical, zero-point energy. A member may never have been made. Each ion has the lowest form that any start reached. Other isomers weren't searched for, and may lie lower. Thresholds of attachment aren't checked against measurements."], "members": [{"member": "e⁻ + RuCl → Ru + Cl⁻", "note": "The spin–orbit shift, which is only rough for a transition metal's ions, is 0.16 eV for this value. One determinant may give only part of the spin–orbit lowering of the free Ru, so thresholds that produce it may be too high.", "ωB97M-V": 0.36, "PBE0-D3(BJ)": 0.17, "r²SCAN-D4": 0.19, "B2GP-PLYP-D3(BJ)": 0.16, "CCSD(T)": 0.12}, {"member": "e⁻ + RuOCl → RuO + Cl⁻", "note": "The methods disagree on the spin of RuOCl: the doublet is lower in ωB97M-V, by up to 0.06 eV. The relaxed RuOCl is taken as the quartet in every method.", "r²SCAN-D4": 0.15, "B2GP-PLYP-D3(BJ)": 0.08}]}, {"quantity": "the threshold at 0 K of dissociative ionisation, in eV", "methods_and_checks": ["A threshold is the least energy that an electron has to bring for the parts at rest, with no barrier or resonance calculated, and a negative one means that the step gives out energy. Single points in PySCF, in a triple-zeta basis with diffuse functions (quadruple zeta for CCSD(T)), on ωB97X-D3(BJ) structures, with a shared spin–orbit shift and, unless the value is vertical, zero-point energy. A member may never have been made. Each ion has the lowest form that any start reached. Other isomers weren't searched for, and may lie lower. The check that follows covers only the members that are marked as within it. On 16 measured thresholds of dissociative ionisation (of halomethanes, three hydrides and three carbonyls), ωB97M-V is off by a mean of 0.25 eV (2.1%), which passes the limit of 3% that was set beforehand, as do its trends."], "members": [{"member": "e⁻ + RuCl → Ru⁺ + Cl + 2 e⁻", "note": "One determinant may give only part of the spin–orbit lowering of the free Ru⁺, so thresholds that produce it may be too high.", "ωB97M-V": 10.82, "PBE0-D3(BJ)": 11.0, "r²SCAN-D4": 11.27, "B2GP-PLYP-D3(BJ)": 10.82, "CCSD(T)": 10.85}, {"member": "e⁻ + RuOCl → RuO⁺ + Cl + 2 e⁻", "note": "The methods disagree on the spin of RuOCl: the doublet is lower in ωB97M-V, by up to 0.06 eV. The relaxed RuOCl is taken as the quartet in every method. The methods disagree on the spin of RuO⁺: the quartet is lower in PBE0-D3(BJ) and r²SCAN-D4, by up to 0.39 eV. The relaxed RuO⁺ is taken as the doublet in every method. Its own record has more doubts.", "ωB97M-V": 11.99, "PBE0-D3(BJ)": 12.41, "r²SCAN-D4": 12.86, "B2GP-PLYP-D3(BJ)": 12.03, "CCSD(T)": 12.14}], "agreement": {"margin": 0.05, "all methods": {"on_each_member's_sign": {"agree": 2, "disagree": 0}, "on_each_pair's_order": {"agree": 1, "disagree": 0}}, "PBE0-D3(BJ) against ωB97M-V": {"on_each_member's_sign": {"agree": 2, "disagree": 0}, "on_each_pair's_order": {"agree": 1, "disagree": 0}, "mean_difference": 0.3, "mean_absolute_difference_as_percent_of_the_mean_size": 2.6, "mean_absolute_difference_in_changes_between_members_as_percent_of_their_mean_size": 20.5}, "r²SCAN-D4 against ωB97M-V": {"on_each_member's_sign": {"agree": 2, "disagree": 0}, "on_each_pair's_order": {"agree": 1, "disagree": 0}, "mean_difference": 0.66, "mean_absolute_difference_as_percent_of_the_mean_size": 5.8, "mean_absolute_difference_in_changes_between_members_as_percent_of_their_mean_size": 35.9}, "B2GP-PLYP-D3(BJ) against ωB97M-V": {"on_each_member's_sign": {"agree": 2, "disagree": 0}, "on_each_pair's_order": {"agree": 1, "disagree": 0}, "mean_difference": 0.02, "mean_absolute_difference_as_percent_of_the_mean_size": 0.2, "mean_absolute_difference_in_changes_between_members_as_percent_of_their_mean_size": 3.4}, "CCSD(T) against ωB97M-V": {"on_each_member's_sign": {"agree": 2, "disagree": 0}, "on_each_pair's_order": {"agree": 1, "disagree": 0}, "mean_absolute_difference_as_percent_of_the_mean_size": 0.8, "mean_absolute_difference_in_changes_between_members_as_percent_of_their_mean_size": 10.3}}}, {"quantity": "the threshold at 0 K of dissociative attachment, with the electron on what remains, in eV", "methods_and_checks": ["A threshold is the least energy that an electron has to bring for the parts at rest, with no barrier or resonance calculated, and a negative one means that the step gives out energy. Single points in PySCF, in a triple-zeta basis with diffuse functions (quadruple zeta for CCSD(T)), on ωB97X-D3(BJ) structures, with a shared spin–orbit shift and, unless the value is vertical, zero-point energy. A member may never have been made. Each ion has the lowest form that any start reached. Other isomers weren't searched for, and may lie lower. Thresholds of attachment aren't checked against measurements."], "members": [{"member": "e⁻ + RuCl → Ru⁻ + Cl", "note": "ωB97M-V is 0.39 eV from CCSD(T) for this value, so the main value is unsure. The spin–orbit shift, which is only rough for a transition metal's ions, is 0.11 eV for this value. Its own record has more doubts.", "ωB97M-V": 3.0, "PBE0-D3(BJ)": 2.92, "r²SCAN-D4": 2.92, "B2GP-PLYP-D3(BJ)": 2.81, "CCSD(T)": 2.61}, {"member": "e⁻ + RuOCl → RuO⁻ + Cl", "note": "The methods disagree on the spin of RuOCl: the doublet is lower in ωB97M-V, by up to 0.06 eV. The relaxed RuOCl is taken as the quartet in every method. In the reference determinant of B2GP-PLYP-D3(BJ), RuO⁻ is a mixture of spins (⟨S²⟩ is 4.10, against 3.75 for a pure quartet), which makes B2GP-PLYP-D3(BJ) less sure.", "ωB97M-V": 2.34, "PBE0-D3(BJ)": 2.43, "r²SCAN-D4": 2.46, "B2GP-PLYP-D3(BJ)": 2.41, "CCSD(T)": 2.16}], "agreement": {"margin": 0.05, "all methods": {"on_each_member's_sign": {"agree": 2, "disagree": 0}, "on_each_pair's_order": {"agree": 1, "disagree": 0}}, "PBE0-D3(BJ) against ωB97M-V": {"on_each_member's_sign": {"agree": 2, "disagree": 0}, "on_each_pair's_order": {"agree": 1, "disagree": 0}, "mean_difference": 0.005, "mean_absolute_difference_as_percent_of_the_mean_size": 3.2, "mean_absolute_difference_in_changes_between_members_as_percent_of_their_mean_size": 25.8}, "r²SCAN-D4 against ωB97M-V": {"on_each_member's_sign": {"agree": 2, "disagree": 0}, "on_each_pair's_order": {"agree": 1, "disagree": 0}, "mean_difference": 0.02, "mean_absolute_difference_as_percent_of_the_mean_size": 3.7, "mean_absolute_difference_in_changes_between_members_as_percent_of_their_mean_size": 30.3}, "B2GP-PLYP-D3(BJ) against ωB97M-V": {"on_each_member's_sign": {"agree": 2, "disagree": 0}, "on_each_pair's_order": {"agree": 1, "disagree": 0}, "mean_difference": -0.06, "mean_absolute_difference_as_percent_of_the_mean_size": 4.9, "mean_absolute_difference_in_changes_between_members_as_percent_of_their_mean_size": 39.4}, "CCSD(T) against ωB97M-V": {"on_each_member's_sign": {"agree": 2, "disagree": 0}, "on_each_pair's_order": {"agree": 1, "disagree": 0}, "mean_difference": -0.285, "mean_absolute_difference_as_percent_of_the_mean_size": 10.7, "mean_absolute_difference_in_changes_between_members_as_percent_of_their_mean_size": 31.8}}}]}